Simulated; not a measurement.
{"property": "hyperfine couplings of a paramagnetic defect, as ESR and ENDOR would see them", "host": "hafnon, HfSiO₄", "formula": "HfSiO4", "defect": "B on a site of Si", "symbol": "B_Si", "charge": 1, "spin_S": "1", "method": "Every coupling is calculated by DFT, and not measured, in the plane-wave PAW program VASP 6.6.1 (a patched build), with the tensors as in Szász, Hornos, Marsman and Gali (Phys. Rev. B 88, 075202). Each is under its method's name: the screened hybrid HSE06; DD-PBE0, an unscreened hybrid with a share of 1/ε∞ = 0.269 of exact exchange (with ε∞ from r²SCAN in our DFT code); the meta-GGA r²SCAN; or the GGA PBEsol. With less exact exchange a trapped carrier tends to spread further. The cell has 180 sites, on r²SCAN's lattice from our DFT code, with the Γ point alone, a cutoff of 400 eV and the PAW files B, Hf_sv, O and Si_GW. The starting structure and the spin came from an earlier search over sites, shapes and spins, in r²SCAN and HSE06 in our DFT code. HSE06 relaxed it at that spin, aiming at forces under 0.05 eV/Å. Each method was then made self-consistent at that one structure and spin, from HSE06's orbitals. The contact term includes VASP's perturbative term for the core's polarisation at B and O, which VASP finds with a GGA's potential in every method. It leaves out the frozen core's polarisation at Hf and Si. No quadrupole coupling is given for Hf, as the field gradient there depends too much on the PAW file or on spin–orbit coupling. No zero-field splitting is given, since this method can't give one for spins on heavier atoms or on separate anions. The calculation is scalar-relativistic, with no spin–orbit coupling, and so has no g shift and no orbital term. It has no vibrations either. Nuclear spins, moments and abundances are from EasySpin's table, after Stone (IAEA INDC(NDS)-0658 and 0650).", "lab_check": "For nuclei other than transition-metal guests' own, the method passed its check against 73 measured couplings of 45 centres: HSE06's median error in a coupling's size was 7%, with 65 within 30%. DD-PBE0's was 7%, r²SCAN's 10% and PBEsol's 19%. HSE06's median error in 16 measured quadrupole couplings' sizes was 8%, and 58 of 71 centres had the point group of their source's model. Signs weren't checked, and many of the measured values were read from abstracts or from others' tables. Another 8 measured centres have no finished calculation.", "known_error": "In tests in HSE06 on a few centres, the largest coupling of the atom with the most spin changed by up to 7% in a cell twice as large (5 centres, in SiC, AlN, Si₃N₄ and HfO₂), by up to 3% with a higher cutoff and finer grids (9 centres), and by under 1% when relaxed further (10). In the first two of those tests, weaker couplings changed by up to 11% and 6%. All of those were at the Γ point. For five more centres in smaller cells of InGaZnO₄, In₂O₃ and ZnO, three of them at a mean-value point, the higher cutoff and finer grids changed none by over 4%. In narrower gaps the spin reaches further, and the errors are larger: for Se⁺ in Si, in PBEsol, 512 sites on a mesh changed the nearest Si's coupling by about 20%, and a weaker one by over a factor of two. Each PAW file was tested on a few small radicals or free ions, against all-electron X2C in PySCF in the same functional, with the coupling's operator by our own code. Each isotope below has VASP's error in a for the worst test with s-like spin, and for the worst with pure p or d spin, whose a comes from polarisation alone, where there was such a test. Those errors are percentages of the all-electron HSE06 value, and a positive one lies on the side away from zero. With p or d spin, much of r²SCAN's and PBEsol's difference from HSE06 in a is this error in the core's treatment, so b and the atoms' spins compare the functionals more fairly. The field gradients weren't tested in that way. Quadrupole couplings of B, Zn, Ga, Ge and In may be somewhat off. Searching 61 defects again, with three times the random moves, found a lower state at 7 of their 183 stable charges (4%).", "definitions": "Couplings are for H = S·A·I, with the state's whole spin S, and include the sign of the isotope's magnetic moment. The isotropic part a is the contact term. The axial part b is half of the dipolar principal value of largest size, so an axial tensor has a + 2b along its axis and a − b across it. At g = 2, 28.0 MHz splits a line by 1 mT. Vzz is the electric field gradient's principal value of largest size, and η is |Vxx − Vyy|/|Vzz|. In the methods other than HSE06, b and Vzz are from the principal values whose axes lie nearest to HSE06's. An atom's spin is the net spin, in electrons, of all the space that is nearer to it than to any other atom, so a vacancy's is shared among its neighbours. The parts by angular momentum are those within its PAW sphere, which misses much of a diffuse orbital and can take in some of a neighbour's. Places are in Å from the defect's middle. They and the axes are in the Cartesian frame of the primitive cell below. A small v is a vacancy.", "notes": ["The search met a lower state, at this charge or another, in which the host had rearranged further or another defect had formed. That state wasn't taken as a start.", "In PBEsol the spin on its main atom has another shape than in HSE06, so the electronic state there is probably another one."], "structure_in_HSE06": {"in_words": "One B lies on a 4-fold site of Si, with 4 O at 1.41 to 1.55 Å.", "atoms_as_element_x_y_z_spin": ["B 0.00 0.00 0.00 -0.03", "O 1.15 0.00 -0.81 0.10", "O -1.15 0.00 -0.81 0.10", "O 0.00 -1.15 1.04 0.85", "O 0.00 1.15 1.04 0.85", "Hf 0.00 0.00 -2.78 0.00"]}, "spin_on_all_atoms_by_element": {"HSE06": {"B": -0.03, "Hf": -0.03, "O": 2.06, "Si": 0.0}, "DD-PBE0": {"B": -0.03, "Hf": -0.03, "O": 2.06, "Si": 0.0}, "r²SCAN": {"B": -0.03, "Hf": -0.03, "O": 2.07, "Si": 0.0}, "PBEsol": {"B": -0.03, "Hf": -0.03, "O": 2.06, "Si": 0.0}}, "isotopes": {"¹¹B": {"I": "3/2", "γ/2π_MHz/T": 13.663, "Q_barn": 0.04059, "natural_abundance_percent": 80.1, "tests_on_radicals": {"with s-like spin": {"all_electron_a_in_HSE06_MHz": 375, "VASP's_error_percent": {"HSE06": 1, "r²SCAN": 2, "PBEsol": 4}}, "with pure p spin": {"all_electron_a_in_HSE06_MHz": -22.0, "VASP's_error_percent": {"HSE06": 99, "r²SCAN": -81, "PBEsol": 5}}, "VASP's_error_in_b_in_HSE06_percent": 2}}, "¹⁷O": {"I": "5/2", "γ/2π_MHz/T": -5.774, "Q_barn": -0.0256, "natural_abundance_percent": 0.038, "tests_on_radicals": {"with s-like spin": {"all_electron_a_in_HSE06_MHz": -275, "VASP's_error_percent": {"HSE06": 3, "r²SCAN": 15, "PBEsol": 6}}, "with pure p spin": {"all_electron_a_in_HSE06_MHz": -58.8, "VASP's_error_percent": {"HSE06": 5, "r²SCAN": 69, "PBEsol": 19}}, "VASP's_error_in_b_in_HSE06_percent": 2}}, "¹⁷⁷Hf": {"I": "7/2", "γ/2π_MHz/T": 1.728, "Q_barn": 3.37, "natural_abundance_percent": 18.6, "tests_on_radicals": {"with pure d spin": "none", "with s-like spin": {"all_electron_a_in_HSE06_MHz": 511, "VASP's_error_percent": {"HSE06": 10, "r²SCAN": 10, "PBEsol": 12}}, "VASP's_error_in_b_in_HSE06_percent": -7}}, "²⁹Si": {"I": "1/2", "γ/2π_MHz/T": -8.465, "natural_abundance_percent": 4.6832, "tests_on_radicals": {"with s-like spin": {"all_electron_a_in_HSE06_MHz": -416, "VASP's_error_percent": {"HSE06": 1, "r²SCAN": -5, "PBEsol": 2}}, "with pure p spin": {"all_electron_a_in_HSE06_MHz": -145, "VASP's_error_percent": {"HSE06": 3, "r²SCAN": -15, "PBEsol": 8}}, "VASP's_error_in_b_in_HSE06_percent": -1}}}, "about_the_shells": "No symmetry was imposed on the runs. The approximate point group has those of the crystal's operations that keep the nearby atoms within 0.07 Å (0.2 Å in a flexible network, if its bonds match), and the main spins and their couplings within 15%, in HSE06 or on a mesh if one was run. Spins and tensors are averaged over it, since the supercell and its k-point often have less symmetry than the defect. Where they split like nuclei by more than that, the group found is too low. A shell is the nuclei of one element that lie about as far from the defect's middle and whose principal values match within about 5% of the largest, by symmetry or by chance. Its values are their mean, and its place, neighbours and axis are those of one of them. Only the defect's own atoms, those with the most spin and the most strongly coupled are given, and none that lies nearly as close to the defect's image in the next cell. The values are for one frozen structure, whose spin can be gathered on fewer atoms than ESR finds. A real centre that hops or tunnels between like distortions shows their average, and one on another of the host's sites may differ.", "approximate_point_group": "C2v", "shells": [{"nucleus": "¹¹B", "count": 1, "role": "the defect's own", "place_Å": "0.00 0.00 0.00", "from_the_nearest_atom_with_the_most_spin_Å": 1.55, "neighbours": "4 O at 1.41 to 1.55 Å", "spin_on_each_atom": {"HSE06": -0.027, "DD-PBE0": -0.027, "r²SCAN": -0.032, "PBEsol": -0.025}, "spin_in_its_sphere_in_HSE06": {"s": -0.009, "p": -0.027}, "isotropic_a_MHz": {"HSE06": -19.0, "DD-PBE0": -19.2, "r²SCAN": -20.0, "PBEsol": -12.7}, "core's_part_of_a_in_HSE06_MHz": 1.83, "axial_b_MHz": {"HSE06": -1.28, "DD-PBE0": -1.33, "r²SCAN": -0.94, "PBEsol": -0.82}, "principal_values_in_HSE06_MHz": [-21.5, -17.8, -17.6], "axis_of_b_in_HSE06": "1.00 0.00 0.00", "quadrupole_coupling_eQVzz/h_MHz": {"HSE06": -1.43, "DD-PBE0": -1.47, "r²SCAN": -1.26, "PBEsol": -1.01}, "η_in_HSE06": 0.76}, {"nucleus": "¹⁷O", "count": 2, "role": "the one with the most spin in HSE06", "place_Å": "0.00 1.15 1.04", "neighbours": "1 B at 1.55 Å and 2 Hf at 2.32 to 2.46 Å", "spin_on_each_atom": {"HSE06": 0.846, "DD-PBE0": 0.858, "r²SCAN": 0.753, "PBEsol": 0.608}, "spin_in_its_sphere_in_HSE06": {"s": 0.013, "p": 0.681}, "isotropic_a_MHz": {"HSE06": -26.1, "DD-PBE0": -27.1, "r²SCAN": -46.7, "PBEsol": -9.74}, "core's_part_of_a_in_HSE06_MHz": 54.1, "axial_b_MHz": {"HSE06": -63.9, "DD-PBE0": -64.8, "r²SCAN": -57.5, "PBEsol": -8.42}, "principal_values_in_HSE06_MHz": [-154, 37.9, 37.7], "axis_of_b_in_HSE06": "1.00 0.00 0.00", "quadrupole_coupling_eQVzz/h_MHz": {"HSE06": -13.2, "DD-PBE0": -13.5, "r²SCAN": -11.3, "PBEsol": 2.36}, "η_in_HSE06": 0.56}, {"nucleus": "¹⁷O", "count": 2, "place_Å": "1.15 0.00 -0.81", "from_the_nearest_atom_with_the_most_spin_Å": 2.46, "neighbours": "1 B at 1.41 Å and 2 Hf at 2.17 to 2.28 Å", "spin_on_each_atom": {"HSE06": 0.101, "DD-PBE0": 0.094, "r²SCAN": 0.142, "PBEsol": 0.176}, "spin_in_its_sphere_in_HSE06": {"s": 0.002, "p": 0.09}, "isotropic_a_MHz": {"HSE06": -4.83, "DD-PBE0": -4.8, "r²SCAN": -8.31, "PBEsol": -1.59}, "core's_part_of_a_in_HSE06_MHz": 7.45, "axial_b_MHz": {"HSE06": 4.51, "DD-PBE0": 4.25, "r²SCAN": 6.05, "PBEsol": 6.87}, "principal_values_in_HSE06_MHz": [-11.9, -6.77, 4.2], "axis_of_b_in_HSE06": "1.00 0.00 0.00", "quadrupole_coupling_eQVzz/h_MHz": {"HSE06": -4.16, "DD-PBE0": -4.25, "r²SCAN": -3.43, "PBEsol": -2.13}, "η_in_HSE06": 0.61}, {"nucleus": "¹⁷⁷Hf", "count": 1, "place_Å": "0.00 0.00 3.21", "from_the_nearest_atom_with_the_most_spin_Å": 2.46, "neighbours": "8 O at 2.07 to 2.46 Å", "spin_on_each_atom": {"HSE06": -0.014, "DD-PBE0": -0.014, "r²SCAN": -0.015, "PBEsol": -0.002}, "spin_in_its_sphere_in_HSE06": {"p": -0.001, "d": -0.012}, "isotropic_a_MHz": {"HSE06": -8.69, "DD-PBE0": -8.65, "r²SCAN": -8.46, "PBEsol": -12.7}, "axial_b_MHz": {"HSE06": -0.27, "DD-PBE0": -0.27, "r²SCAN": -0.32, "PBEsol": -1.07}, "principal_values_in_HSE06_MHz": [-9.22, -8.51, -8.34], "axis_of_b_in_HSE06": "0.00 0.00 1.00"}, {"nucleus": "¹⁷O", "count": 2, "place_Å": "-2.00 0.00 2.66", "from_the_nearest_atom_with_the_most_spin_Å": 2.82, "neighbours": "1 Si at 1.63 Å and 2 Hf at 2.07 to 2.39 Å", "spin_on_each_atom": {"HSE06": 0.037, "DD-PBE0": 0.035, "r²SCAN": 0.05, "PBEsol": 0.036}, "spin_in_its_sphere_in_HSE06": {"s": 0.001, "p": 0.034}, "isotropic_a_MHz": {"HSE06": -3.87, "DD-PBE0": -3.88, "r²SCAN": -5.04, "PBEsol": 0.08}, "core's_part_of_a_in_HSE06_MHz": 2.77, "axial_b_MHz": {"HSE06": -2.39, "DD-PBE0": -2.3, "r²SCAN": -2.97, "PBEsol": 1.27}, "principal_values_in_HSE06_MHz": [-8.65, -2.78, -0.17], "axis_of_b_in_HSE06": "0.73 0.00 -0.68", "quadrupole_coupling_eQVzz/h_MHz": {"HSE06": 2.81, "DD-PBE0": 2.8, "r²SCAN": 2.62, "PBEsol": 1.64}, "η_in_HSE06": 0.91}, {"nucleus": "¹⁷⁷Hf", "count": 2, "place_Å": "0.00 3.39 1.64", "from_the_nearest_atom_with_the_most_spin_Å": 2.32, "neighbours": "8 O at 2.05 to 2.32 Å", "spin_on_each_atom": {"HSE06": -0.007, "DD-PBE0": -0.007, "r²SCAN": -0.008, "PBEsol": -0.005}, "spin_in_its_sphere_in_HSE06": {"p": -0.001, "d": -0.006}, "isotropic_a_MHz": {"HSE06": -5.44, "DD-PBE0": -5.46, "r²SCAN": -5.57, "PBEsol": -3.83}, "axial_b_MHz": {"HSE06": -0.35, "DD-PBE0": -0.36, "r²SCAN": -0.35, "PBEsol": 0.84}, "principal_values_in_HSE06_MHz": [-6.13, -5.14, -5.05], "axis_of_b_in_HSE06": "0.00 0.96 0.27"}, {"nucleus": "¹⁷⁷Hf", "count": 1, "place_Å": "0.00 0.00 -2.78", "from_the_nearest_atom_with_the_most_spin_Å": 3.99, "neighbours": "8 O at 2.11 to 2.28 Å", "spin_on_each_atom": {"HSE06": 0.002, "DD-PBE0": 0.002, "r²SCAN": 0.003, "PBEsol": -0.005}, "spin_in_its_sphere_in_HSE06": {"d": 0.002}, "isotropic_a_MHz": {"HSE06": -4.94, "DD-PBE0": -4.76, "r²SCAN": -5.02, "PBEsol": -3.03}, "axial_b_MHz": {"HSE06": 0.5, "DD-PBE0": 0.47, "r²SCAN": 0.67, "PBEsol": -0.01}, "principal_values_in_HSE06_MHz": [-5.48, -5.4, -3.94], "axis_of_b_in_HSE06": "1.00 0.00 0.00"}, {"nucleus": "²⁹Si", "count": 2, "place_Å": "-3.28 0.00 1.65", "from_the_nearest_atom_with_the_most_spin_Å": 3.53, "neighbours": "4 O at 1.62 to 1.63 Å", "spin_on_each_atom": {"HSE06": -0.001, "DD-PBE0": -0.001, "r²SCAN": -0.001, "PBEsol": 0.0}, "isotropic_a_MHz": {"HSE06": 0.64, "DD-PBE0": 0.62, "r²SCAN": 0.95, "PBEsol": 0.85}, "axial_b_MHz": {"HSE06": -0.27, "DD-PBE0": -0.27, "r²SCAN": -0.24, "PBEsol": -0.18}, "principal_values_in_HSE06_MHz": [0.94, 0.86, 0.1], "axis_of_b_in_HSE06": "0.98 0.00 -0.21"}], "agreement_between_methods": {"about": "Each is against HSE06. The overlap is 1 − Σ|s − s′|/Σ(|s| + |s′|) over all atoms, and is 1 where their spins are the same. The counts and the mean are over the shells above that have a principal value of 5 MHz or more in HSE06, and the mean is of the changes' sizes, in the principal value whose axis lies nearest to that of HSE06's largest. DD-PBE0 has nearly HSE06's share of exact exchange in this host, so their agreement is little test.", "DD-PBE0": {"overlap_of_the_atoms'_spins": 0.99, "shells_with_the_same_sign_of_a": "7 of 7", "same_strongest_shell": true, "mean_change_in_the_largest_principal_value_percent": 2}, "r²SCAN": {"overlap_of_the_atoms'_spins": 0.91, "shells_with_the_same_sign_of_a": "7 of 7", "same_strongest_shell": true, "mean_change_in_the_largest_principal_value_percent": 10}, "PBEsol": {"overlap_of_the_atoms'_spins": 0.76, "shells_with_the_same_sign_of_a": "6 of 7", "same_strongest_shell": true, "mean_change_in_the_largest_principal_value_percent": 88}}, "host_crystal": {"space_group": "I4_1/amd", "primitive_cell_Å": ["3.2906 3.2906 2.9854", "-3.2906 -3.2906 2.9854", "3.2906 -3.2906 -2.9854"], "supercell_matrix": [[3, 1, 1], [-1, 0, 2], [-2, -3, -2]], "nearest_image_Å": 13.7}, "run_times": ["a rough start in PBEsol or PBEsol+U, an HSE06 relaxation, and the couplings in HSE06 and then in the three other methods, in VASP (180 atoms): 24,770 s on 16 vCPUs (AMD EPYC)."]}